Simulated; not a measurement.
{"formula": "RbK2GeF8", "space_group": "P2/m", "property": "electric field gradients and quadrupole couplings", "method": {"name": "r²SCAN", "program": "dft", "known_error": "In our tests on 74 crystals, none a known magnet or with a U, 83 quadrupole couplings lay typically 10% from the measured ones, but small ones can be far off, and in four salts with nearly degenerate d orbitals Fe's Mössbauer splittings were mostly 1.6 to 3 times too large."}, "notes": ["The gradients are for atoms at rest. Vzz is the tensor's principal value of largest size. A coupling is the size of eQVzz/h, for the isotope's tabulated quadrupole moment Q (Stone, IAEA, INDC(NDS)-0833, 2021). A site's number counts its element's sites in the structure's order.", "The gradients are those of the magnetic state, whose order, uneven filling of the orbitals or slight distortion can give a site a gradient or an asymmetry that the structure's symmetry forbids. Where it makes a site's atoms differ, the largest is given. An NQR line leaves out the hyperfine field of that order, which would split it.", "The remaining notes are on the crystal's structure and ground state.", "Where the moments lie on non-metals, the gap in r²SCAN can be far narrower than a hybrid functional's.", "r²SCAN can choose the wrong magnetic order, or give one to a crystal that really has none."], "values": {"sites": {"Rb": {"Vzz_1e21_V_per_m2": 5.57, "asymmetry": 0.64, "isotope": "87Rb", "quadrupole_coupling_size_MHz": 18.0, "highest_NQR_line_MHz": 9.58}, "K": {"Vzz_1e21_V_per_m2": -0.89, "asymmetry": 0.32, "Vzz_axis": "towards a neighbouring F", "isotope": "39K", "quadrupole_coupling_size_MHz": 1.29, "highest_NQR_line_MHz": 0.657}, "Ge": {"Vzz_1e21_V_per_m2": 1.39, "asymmetry": 0.21, "isotope": "73Ge", "quadrupole_coupling_size_MHz": 6.58, "highest_NQR_line_MHz": 1.09}, "F1": {"Vzz_1e21_V_per_m2": 13.3, "asymmetry": 0.11}, "F2": {"Vzz_1e21_V_per_m2": 25.7, "asymmetry": 0.05}, "F3": {"Vzz_1e21_V_per_m2": 13.4, "asymmetry": 0.08}}}, "structure": {"cell": {"a": 4.755, "b": 5.537, "c": 7.595, "beta": 106.83}, "sites": [["Rb", "1a", 0, 0, 0], ["K", "2n", 0.402, 0.5, 0.7001], ["Ge", "1c", 0, 0, 0.5], ["F", "2m", 0.3127, 0, 0.7056], ["F", "2n", 0.1966, 0.5, 0.9857], ["F", "4o", 0.1639, 0.2322, 0.3953]], "relaxed_in": "r²SCAN", "starting_structure": "a calculated one from the Alexandria database"}, "ground_state": {"method": "r²SCAN", "program": "dft", "energy_above_hull_meV_per_atom": 17, "magnetic_order": "antiferromagnetic"}, "run_times": {"this_property": ["r²SCAN single point with electric field gradients (24 atoms, 96 k-points, spin-polarised): 40 s on 16 vCPUs (Intel Xeon)."]}}